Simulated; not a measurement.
{"formula": "FeMoO4Cl", "space_group": "P4/nmm", "property": "phonon spectrum", "method": {"name": "harmonic phonons by finite displacements in r²SCAN+U+rVV10", "program": "Our DFT code for the forces and phonopy 4.13 for the interpolation, with our own scripts for the force constants and sums", "known_error": "In our tests of r²SCAN, 11 of 136 crystals with a measured structure had an imaginary mode, and in 7 crystals whose lowest mode was at 20i to 73i cm⁻¹, VASP's lay within 9 cm⁻¹ of it."}, "notes": ["The force constants are from frozen waves at 8 distinct wavevectors, on a superlattice that is at least 16 Å across.", "Its magnetic state has less symmetry than its space group, as has any distortion that comes with it, which can split modes, and where it makes two kinds of one named point, the softer is listed.", "The LO–TO splitting is from Born charges and ε∞ found by perturbation theory in our DFT code with PBEsol+U, on the crystal as relaxed in PBEsol+U, with a U of 3.5 eV on Fe and 4.38 eV on Mo, so the longitudinal modes and the highest frequency are less sure than the rest.", "The zone's boundary is listed only where a wave doubles the cell.", "The dispersion's lines are in the reciprocal axes of the conventional cell, and run from Γ up to the wave that doubles the primitive cell. A point with * is interpolated, which is least sure for the lowest branches, and can make a real mode imaginary. At ζ = 0 the longitudinal modes have their shift for that direction. The moments make some equivalent directions unlike. Each line is only one of those, and its indices don't say which.", "A negative frequency is an imaginary one.", "The remaining notes are on the crystal's structure and ground state.", "In our tests on oxides, the gap in r²SCAN with a U missed measured ones by 0.5 eV on average, and was about as often too wide as too narrow.", "r²SCAN+U+rVV10 can choose the wrong magnetic order, or give one to a crystal that really has none."], "caution": "Some of these results are doubtful; see the notes after them.", "values": {"has_imaginary_modes": true, "most_imaginary_frequency_cm-1": -38, "most_imaginary_at": "Γ", "highest_frequency_cm-1": 991, "optical_frequencies_at_gamma_cm-1": [-38, 81, 84, 84, 99, 99, 101, 101, 127, 140, 140, 154, 170, 171, 240, 259, 264, 278, 285, 286, 287, 290, 336, 337, 339, 341, 341, 342, 357, 384, 422, 765, 812, 813, 813, 813, 949, 961, 987], "frequencies_at_zone_boundary_cm-1": {"Z": [-17, 44, 44, 55, 56, 63, 63, 84, 95, 109, 109, 143, 143, 170, 178, 178, 179, 244, 258, 287, 292, 293, 294, 316, 327, 331, 335, 336, 340, 341, 349, 354, 387, 432, 774, 809, 810, 815, 815, 949, 960, 989], "A": [-4, -2, 68, 68, 91, 91, 114, 114, 119, 119, 153, 154, 198, 198, 208, 209, 214, 216, 233, 233, 264, 264, 285, 285, 317, 319, 322, 324, 366, 370, 381, 382, 410, 410, 773, 773, 818, 819, 924, 925, 975, 975], "R": [43, 43, 51, 51, 87, 87, 106, 106, 107, 107, 122, 122, 167, 167, 198, 198, 231, 231, 251, 251, 278, 278, 289, 289, 325, 325, 335, 335, 344, 344, 368, 368, 414, 414, 788, 788, 812, 812, 906, 906, 978, 978], "X": [58, 58, 66, 66, 87, 87, 93, 93, 104, 104, 109, 109, 154, 154, 191, 191, 221, 221, 243, 243, 269, 269, 275, 275, 314, 314, 329, 329, 342, 342, 378, 378, 414, 414, 785, 785, 813, 813, 963, 963, 979, 979], "M": [72, 72, 77, 77, 91, 91, 96, 96, 98, 98, 143, 145, 177, 178, 207, 209, 211, 212, 228, 228, 253, 254, 257, 257, 314, 315, 325, 327, 346, 349, 399, 399, 406, 406, 777, 777, 805, 805, 979, 979, 981, 983]}, "dispersion_cm-1": {"(ζ, 0, 0)": {"ζ = 0": [-38, 0, 0, 0, 81, 84, 84, 99, 101, 101, 103, 127, 140, 140, 154, 170, 193, 240, 259, 264, 278, 285, 286, 290, 295, 337, 339, 341, 341, 342, 357, 384, 388, 422, 765, 812, 813, 813, 949, 961, 967, 987], "ζ = 1/4*": [22, 34, 38, 63, 81, 89, 89, 97, 100, 100, 128, 128, 140, 145, 164, 175, 193, 220, 264, 265, 267, 283, 287, 290, 305, 309, 322, 337, 341, 352, 371, 377, 407, 416, 769, 805, 813, 813, 955, 967, 967, 985], "ζ = 1/2": [58, 58, 66, 66, 87, 87, 93, 93, 104, 104, 109, 109, 154, 154, 191, 191, 221, 221, 243, 243, 269, 269, 275, 275, 314, 314, 329, 329, 342, 342, 378, 378, 414, 414, 785, 785, 813, 813, 963, 963, 979, 979]}, "(ζ, ζ, 0)": {"ζ = 0": [-38, 0, 0, 0, 81, 84, 84, 99, 101, 101, 102, 127, 140, 140, 154, 170, 193, 240, 259, 264, 278, 285, 286, 290, 296, 337, 339, 341, 341, 342, 357, 384, 389, 422, 765, 812, 813, 813, 949, 961, 967, 987], "ζ = 1/4*": [35, 51, 63, 79, 88, 88, 94, 97, 106, 111, 127, 134, 153, 153, 166, 174, 195, 206, 260, 267, 270, 270, 276, 281, 304, 308, 312, 339, 348, 359, 384, 385, 403, 410, 768, 796, 812, 814, 963, 970, 972, 985], "ζ = 1/2": [72, 72, 77, 77, 91, 91, 96, 96, 98, 98, 143, 145, 177, 178, 207, 209, 211, 212, 228, 228, 253, 254, 257, 257, 314, 315, 325, 327, 346, 349, 399, 399, 406, 406, 777, 777, 805, 805, 979, 979, 981, 983]}, "(0, 0, ζ)": {"ζ = 0": [-38, 0, 0, 0, 81, 84, 84, 99, 99, 101, 101, 127, 140, 140, 170, 171, 185, 240, 259, 264, 285, 286, 287, 290, 337, 337, 337, 339, 341, 341, 342, 357, 384, 427, 765, 812, 813, 813, 813, 961, 985, 987], "ζ = 1/4*": [-29, 34, 35, 64, 74, 74, 79, 80, 80, 105, 105, 142, 142, 155, 178, 178, 184, 242, 259, 284, 288, 291, 291, 292, 331, 336, 336, 336, 343, 343, 347, 356, 385, 431, 773, 805, 806, 818, 818, 960, 962, 991], "ζ = 1/2": [-17, 44, 44, 55, 56, 63, 63, 84, 95, 109, 109, 143, 143, 170, 178, 178, 179, 244, 258, 287, 292, 293, 294, 316, 327, 331, 335, 336, 340, 341, 349, 354, 387, 432, 774, 809, 810, 815, 815, 949, 960, 989]}}, "density_of_states": {"bin_width_cm-1": 50, "percent_of_modes": [3, 15, 11, 9, 6, 13, 12, 8, 4, 0, 0, 0, 0, 0, 0, 4, 6, 1, 2, 6], "percent_imaginary": 0.2}, "mean_frequency_cm-1": null, "zero_point_energy_meV_per_atom": null, "vibrational_entropy_J_per_K_mol_atoms": null, "isochoric_heat_capacity_J_per_K_mol_atoms": null}, "structure": {"origin_choice": 2, "cell": {"a": 6.734, "c": 4.986}, "sites": [["Fe", "2c", 0.25, 0.25, 0.2571], ["Mo", "2a", 0.75, 0.25, 0], ["O", "8i", 0.25, 0.5385, 0.2085], ["Cl", "2c", 0.25, 0.25, 0.715]], "relaxed_in": "r²SCAN+U+rVV10 (U = 2.5 eV on Fe and 2.7 eV on Mo)", "starting_structure": "a measured one from the Crystallography Open Database"}, "ground_state": {"method": "r²SCAN+U+rVV10", "program": "our DFT code", "energy_above_hull_meV_per_atom": 11, "magnetic_order": "antiferromagnetic"}, "notes_on_the_results": {"notes": ["There are imaginary modes at 3 of the 8 wavevectors that were calculated. The lowest calculated mode is 38i cm⁻¹ at Γ. It has 100% of its kinetic energy on O, and moves the atoms mostly perpendicular to c. O moves furthest. So the crystal would distort at 0 K, unless zero-point motion prevents it. Heat can make such a structure stable, which harmonic phonons can't show.", "The optical frequencies at Γ are without the shift of the longitudinal modes, which takes none above the highest.", "The sums over the modes don't count as values, since they need every mode to be real. With every imaginary mode, which is 0.2% of all, taken as a real one of the same size, the sums over the zone give a mean frequency of 342 cm⁻¹, a zero-point energy of 63.6 meV per atom, and at 298 K an entropy of 24.7 and a heat capacity of 19.4 J/(K·mol of atoms). The lowest gap in the spectrum runs from 432 to 765 cm⁻¹.", "The forces are those of its calculated antiferromagnetic order at 0 K."]}, "run_times": {"this_property": ["Our DFT code, r²SCAN+U+rVV10 single point, 77 runs (spin-polarised): from 15 s (28 atoms, 32 k-points) to 1.8 min (56 atoms, 16 k-points) on 16 vCPUs, summing to 66 min.", "Our DFT code, PBEsol+U single point (28 atoms, 3×3×3 k-mesh, spin-polarised): 20 s on 4 vCPUs (AMD EPYC).", "Our DFT code, PBEsol+U relaxation, 3 runs (28 atoms, spin-polarised): from 19 s (3×3×3 k-mesh, 7 steps) to 21 s (96 k-points, 2 steps) on 16 vCPUs (AMD EPYC), summing to 59 s.", "Our DFT code, PBEsol+U single point with band energies, 2 runs (28 atoms, 96 k-points, spin-polarised): 27 s (bands at 19 k-points) and 31 s (bands at 44 k-points) on 16 vCPUs (AMD EPYC).", "Our DFT code, PBEsol+U DFPT permittivity and Born charges with their ground state (28 atoms, 32 k-points, further k-points of its own for the field's response, spin-polarised): 1.7 min on 16 vCPUs (AMD EPYC).", "phonopy, phonon spectrum and thermal properties from given force constants (14 atoms): 3 s on 4 vCPUs (AMD EPYC).", "phonopy, phonon density of states from given force constants (14 atoms): 2 s on 4 vCPUs (AMD EPYC).", "phonopy, phonon dispersion from given force constants (14 atoms): 2 s on 4 vCPUs (AMD EPYC).", "Together these used 19 vCPU-hours."]}}